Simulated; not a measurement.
{"formula": "(NH4)2SiF6", "space_group": "P6_3mc", "property": "lattice thermal conductivity", "of": {"temperature_K": 300}, "method": {"name": "harmonic phonons by finite displacements in r²SCAN+rVV10", "program": "Our DFT code for the forces and phonopy 4.13 for the interpolation, with our own scripts for the force constants and sums", "known_error": "In our tests of r²SCAN, 11 of 136 crystals with a measured structure had an imaginary mode, and in 7 crystals whose lowest mode was at 20i to 73i cm⁻¹, VASP's lay within 9 cm⁻¹ of it."}, "notes": ["The low modes, which move whole molecules or free atoms against one another, weren't tested against measurement.", "The remaining notes are on the crystal's structure and ground state.", "In a crystal of molecules, the gap in r²SCAN+rVV10 was typically 35 to 45% narrower than by G₀W₀ in our tests."], "caution": "Some of these results are doubtful; see the notes after them.", "values": {"conductivity_W_per_m_K": null}, "structure": {"cell": {"a": 5.723, "c": 9.148}, "sites": [["N", "2a", 0, 0, 0], ["N", "2b", "1/3", "2/3", 0.2238], ["H", "2a", 0, 0, 0.3884], ["H", "2b", "1/3", "2/3", 0.3352], ["H", "6c", 0.0974, 0.9026, 0.5366], ["H", "6c", 0.4302, 0.5698, 0.1862], ["Si", "2b", "1/3", "2/3", 0.8499], ["F", "6c", 0.1931, 0.8069, 0.7424], ["F", "6c", 0.4734, 0.5266, 0.9563]], "relaxed_in": "r²SCAN+rVV10", "starting_structure": "a measured one from the Crystallography Open Database"}, "ground_state": {"method": "r²SCAN+rVV10", "program": "our DFT code", "energy_above_hull_meV_per_atom": 0, "magnetic_order": "none"}, "notes_on_the_results": {"notes": ["No conductivity was calculated, since the Boltzmann equation needs every phonon to be real.", "There are imaginary modes at 4 of the 4 wavevectors that were calculated. The lowest calculated mode is 187i cm⁻¹ at Γ. It has 99% of its kinetic energy on H, and moves the atoms mostly perpendicular to c. H moves furthest. So the crystal would distort at 0 K, unless zero-point motion prevents it. Heat can make such a structure stable, which harmonic phonons can't show.", "The remaining notes are on the crystal's structure and ground state.", "Its volume ends 10% smaller than in the measured structure from which it began. The calculation leaves out thermal and zero-point expansion."]}, "run_times": {"this_property": ["Our DFT code, r²SCAN+rVV10 single point (34 atoms, 4×4×4 k-mesh): 17 s on 4 vCPUs (Intel Xeon).", "Our DFT code, r²SCAN+rVV10 single point, 99 runs: from 6 s (34 atoms, 4×4×4 k-mesh) to 38 s (68 atoms, 32 k-points) on 16 vCPUs, summing to 29 min.", "Our DFT code, r²SCAN DFPT permittivity and Born charges with their ground state (34 atoms, 48 k-points, further k-points of its own for the field's response): 8 s on 16 vCPUs (AMD EPYC).", "phonopy, phonon spectrum and thermal properties from given force constants (34 atoms): 24 s on 4 vCPUs (Intel Xeon).", "phonopy, phonon density of states from given force constants (34 atoms): 8 s on 4 vCPUs (Intel Xeon).", "Together these used 7.9 vCPU-hours."]}}